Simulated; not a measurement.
{"formula": "FeRuRhSn", "space_group": "F-43m", "property": "optical response and colour of a metal", "method": {"name": "r²SCAN", "program": "dft", "known_error": "In our tests on 21 metals, its reflectance near 633 nm missed the measured one by 4 percentage points in the median, but by 19 to 28 in copper, TiN and AuAl₂, and in an earlier test by 38 in VN."}, "notes": ["The spectrum is that of independent particles, without local fields or spin–orbit coupling. The free electrons' damping isn't calculated, but taken as 0.1 eV. The transitions between bands are smeared by 0.1 eV, and their lifetimes, which would smooth peaks and dips, are left out.", "A reflectance is a flat surface's at normal incidence, and the colour is that of its mirror reflection in daylight. They and ε are means over polarisations. The film is free-standing and has that mean ε, and the sunlight is AM1.5G. The sphere is far smaller than the wavelength, and a value for a range is a mean over photon energy.", "These are the figures of the magnetic order that is given, and can change much with that order. The plasma energy and colour can be far off if the moments are false.", "The lowest plasmon is taken as the first energy at which ε₁ rises through zero with an ε₂ under 2, or under 5 if that zero is sharp. The strongest peak of energy loss can lie far higher. Over 8 eV ε₁ often grazes zero, so the plasmon can be many eV wide, and another zero could have counted. Its energy hasn't been tested against measurement.", "The remaining notes are on the crystal's structure and ground state.", "The magnetic orders were compared without spin–orbit coupling, which is strong on Ru, and can change which is lowest.", "r²SCAN can give a metal moments that are too large, or that the real one lacks, and can choose the wrong order."], "values": {"unscreened_plasma_energy_of_free_electrons_eV": 4.08, "lowest_plasmon_eV": 8.88, "interband_onset_eV": null, "reflectance_percent": {"450 nm": 54, "550 nm": 56, "633 nm": 55, "650 nm": 55}, "permittivity_at_633_nm": {"ε1": 8.4, "ε2": 27}, "interband_ε2": {"0.5 eV": 9.5, "0.75 eV": 14, "1 eV": 14, "1.25 eV": 16, "1.5 eV": 23, "2 eV": 26, "3 eV": 17, "5 eV": 7.1}, "colour_CIELAB": {"L*": 79, "a*": -2, "b*": 0, "C*": 2}, "sunlight_absorbed_by_an_opaque_piece_percent": 47, "daylight_through_a_10_nm_film_percent": 16, "absorption_of_a_small_sphere_in_water_um2_per_um3": {"400 to 700 nm": 11, "700 to 1350 nm": 3.6}, "mean_interband_ε2_from_800_to_2500_nm": 15}, "structure": {"cell": {"a": 6.202}, "sites": [["Fe", "4a", 0, 0, 0], ["Ru", "4c", 0.25, 0.25, 0.25], ["Rh", "4d", 0.75, 0.75, 0.75], ["Sn", "4b", 0.5, 0.5, 0.5]], "relaxed_in": "r²SCAN", "starting_structure": "a calculated one from the Alexandria database"}, "ground_state": {"method": "r²SCAN", "program": "dft", "energy_above_hull_meV_per_atom": 0, "magnetic_order": "ferromagnetic"}, "notes_on_the_results": {"notes": ["The mean ε₁ first rises through zero at 0.75 eV, but with an ε₂ of 18 that is too damped to count as a plasmon. The lowest zero that is sharp, or has little loss, is the plasmon at 8.88 eV.", "Up to 8 eV, the mean ε₂ of the transitions between bands has a local peak of 29 at 1.8 eV. It is already over 1 at 0.3 eV, the lowest energy that is looked at, so no onset is given. A clear window, in which it stays under 1 just above the plasmon, is looked for only where the plasmon lies under 5 eV.", "The absorption of a small sphere of it in water has no strong, clear peak between 0.5 and 5 eV, but rises to 56 μm² per μm³ by 5 eV. The sphere's plasmon needs ε₁ near −3.5 and a small ε₂."]}, "run_times": {"this_property": ["r²SCAN single point with independent-particle optics (4 atoms, 15×15×15 k-mesh, 69 bands, k·p interpolation between the k-points, spin-polarised): 55 s on 4 vCPUs (AMD EPYC)."]}}